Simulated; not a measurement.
{"formula": "CaCoIr", "space_group": "Imma", "property": "optical response and colour of a metal", "method": {"name": "r²SCAN", "program": "dft", "known_error": "In our tests on 21 metals, its reflectance near 633 nm missed the measured one by 4 percentage points in the median, but by 19 to 28 in copper, TiN and AuAl₂, and in an earlier test by 38 in VN."}, "notes": ["The spectrum is that of independent particles, without local fields or spin–orbit coupling. The free electrons' damping isn't calculated, but taken as 0.1 eV. The transitions between bands are smeared by 0.1 eV, and their lifetimes, which would smooth peaks and dips, are left out.", "A reflectance is a flat surface's at normal incidence, and the colour is that of its mirror reflection in daylight. They and ε are means over polarisations. The film is free-standing and has that mean ε, and the sunlight is AM1.5G. The sphere is far smaller than the wavelength, and a value for a range is a mean over photon energy.", "These are the figures of the magnetic order that is given, and can change much with that order. The plasma energy and colour can be far off if the moments are false.", "The lowest plasmon is taken as the first energy at which ε₁ rises through zero with an ε₂ under 2, or under 5 if that zero is sharp. The strongest peak of energy loss can lie far higher. Over 8 eV ε₁ often grazes zero, so the plasmon can be many eV wide, and another zero could have counted. Its energy hasn't been tested against measurement.", "The remaining notes are on the crystal's structure and ground state.", "r²SCAN puts the magnetic metals Cr, Fe and Co too low in energy beside many of their compounds, so one that has been made can seem unstable, most of all where that element is among its competing phases.", "r²SCAN can give a metal moments that are too large, or that the real one lacks, and can choose the wrong order."], "values": {"unscreened_plasma_energy_of_free_electrons_eV": 4.45, "least_unscreened_plasma_energy_over_polarisations_eV": 3.65, "polarisation_of_plasmon_and_onset": "along b", "lowest_plasmon_eV": 11.7, "interband_onset_eV": null, "reflectance_percent": {"450 nm": 58, "550 nm": 59, "633 nm": 59, "650 nm": 59}, "permittivity_at_633_nm": {"ε1": -3.1, "ε2": 24}, "interband_ε2": {"0.5 eV": 39, "0.75 eV": 29, "1 eV": 26, "1.25 eV": 31, "1.5 eV": 25, "2 eV": 23, "3 eV": 11, "5 eV": 6.1}, "plasmonic_quality_−ε1/ε2_at_633_nm": 0.13, "colour_CIELAB": {"L*": 81, "a*": -1, "b*": 2, "C*": 2}, "sunlight_absorbed_by_an_opaque_piece_percent": 40, "daylight_through_a_10_nm_film_percent": 21, "width_of_hyperbolic_range_eV": 0.0, "absorption_of_a_small_sphere_in_water_um2_per_um3": {"400 to 700 nm": 16, "700 to 1350 nm": 4.9}, "mean_interband_ε2_from_800_to_2500_nm": 29}, "structure": {"cell": {"a": 5.301, "b": 5.379, "c": 7.114}, "sites": [["Ca", "4e", 0, 0.25, 0.627], ["Co", "4c", 0.25, 0.25, 0.25], ["Ir", "4a", 0, 0, 0]], "relaxed_in": "r²SCAN", "starting_structure": "a calculated one from the Alexandria database"}, "ground_state": {"method": "r²SCAN", "program": "dft", "energy_above_hull_meV_per_atom": 37, "magnetic_order": "antiferromagnetic"}, "notes_on_the_results": {"notes": ["The free electrons' plasma energy is 4.45 eV (3.7 along a, 4.8 along b and 4.8 along c). The plasmon is given for light polarised along b, where the crystal conducts best. That polarisation's ε₁ first rises through zero at 8.06 eV, but with an ε₂ of 2.7 that is too damped to count as a plasmon. With such a loss a zero counts only if its width is under a fifth of its energy, and this one's width is 5.54 eV. The lowest zero that is sharp, or has little loss, is the plasmon at 11.70 eV.", "For light polarised along b, the ε₂ of the transitions between bands is already over 1 at 0.3 eV, the lowest energy that is looked at, so no onset is given. A clear window, in which it stays under 1 just above the plasmon, is looked for only where the plasmon lies under 5 eV.", "At 633 nm, by axis, ε is 3.5 + 22i along a, −9.1 + 23i along b and −3.7 + 28i along c. Depending on the polarisation, it reflects 53% along a, 64% along b and 61% along c, a contrast of 12 points by the unrounded values.", "The absorption of a small sphere of it in water has no strong, clear peak between 0.5 and 5 eV, but rises to 85 μm² per μm³ by 5 eV. The sphere's plasmon needs ε₁ near −3.5 and a small ε₂.", "From 0.77 eV to 2.34 eV, ε₁ is negative for one polarisation and positive for another, and that is the widest of several such stretches. But to count as hyperbolic it has to be larger in size than ε₂ in both, and no such range is 0.05 eV wide. Within that stretch it comes nearest at 0.95 eV, where ε is 9.0 + 23i along a, −16 + 40i along b and −2.8 + 21i along c."]}, "run_times": {"this_property": ["r²SCAN single point with independent-particle optics (6 atoms, 1,008 k-points, 252-point k-mesh for the optics, 107 bands, k·p interpolation between the k-points, spin-polarised): 70 s on 16 vCPUs (AMD EPYC)."]}}